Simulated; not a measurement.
{"formula": "Mg4Pt3Ag", "space_group": "R-3m", "property": "Bader charges", "method": {"name": "r²SCAN, with Bader's analysis of the density", "program": "our DFT code", "known_error": "In our tests on over 100 crystals, our DFT code's and VASP's mean charges of an element differed by 0.01 e in the median, and by about 0.3 e at most, in perchlorates, where our DFT code's match a calculation with all the electrons."}, "notes": ["Sites are numbered by element in the order of the structure's list, and are given only where an element's atoms differ by 0.05 e or more.", "A Bader charge is not an oxidation state: in a salt it's usually smaller, and in an alloy it also counts how the atoms share the space.", "Our own script averages the atoms' charges, and gives any maximum of the density on a bond between two like atoms of a non-metal or metalloid to those atoms.", "Electrons between the atoms, as in an electride, count as an atom's unless the density has a maximum there.", "The values leave out spin–orbit coupling."], "structure": {"cell": {"a": 4.491, "c": 22.026}, "sites": [["Mg", "6c", 0, 0, 0.1226], ["Mg", "6c", 0, 0, 0.3725], ["Pt", "3a", 0, 0, 0], ["Pt", "6c", 0, 0, 0.2489], ["Ag", "3b", 0, 0, 0.5]], "relaxed_in": "r²SCAN", "starting_structure": "a calculated one from the Alexandria database"}, "values": {"mean_charges_e": {"Mg": 1.62, "Pt": -1.89, "Ag": -0.8}, "charges_of_unlike_sites_e": {"Pt1": -1.76, "Pt2": -1.96}, "mean_basin_volumes_Å3": {"Mg": 5.3, "Pt": 28.2, "Ag": 22.4}}, "ground_state": {"method": "r²SCAN", "program": "our DFT code", "energy_above_hull_meV_per_atom": 18, "magnetic_order": "none"}, "run_times": {"this_property": ["Our DFT code, r²SCAN single point with Bader charges (8 atoms, 864 k-points): 24 s on 4 vCPUs (AMD EPYC)."]}}